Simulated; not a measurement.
{"formula": "BaAu2Ga2Sn", "space_group": "P-3m1", "property": "plasma frequency and Fermi velocity", "method": {"name": "r²SCAN", "program": "The DFT code and BoltzTraP2 26.3.1", "known_error": "In our tests on 28 metals, its plasma frequencies missed the measured ones by 13% in the median and were mostly too high, most of all in the magnets Fe and FeSn, at 1.7 and 2.6 times the measured."}, "notes": ["BoltzTraP2 interpolated the bands from 3074 irreducible k-points. The sums over the Fermi surface are at 300 K, without spin–orbit coupling. The plasma frequency is Drude's, unscreened. All electrons are taken to have one mean free path λ, which isn't calculated. Correlations that make electrons heavier are left out."], "values": {"plasma_frequency_eV": 5.33, "rms_fermi_velocity_1e5_m_per_s": 8.32, "resistivity_times_mean_free_path_1e-16_ohm_m2": 15.4, "lowest_plasma_frequency_eV": 2.78, "highest_plasma_frequency_eV": 6.22, "resistivity_times_mean_free_path_along_best_axis_1e-16_ohm_m2": 11.7, "resistivity_times_mean_free_path_along_worst_axis_1e-16_ohm_m2": 42.3}, "structure": {"cell": {"a": 4.526, "c": 8.094}, "sites": [["Ba", "1a", 0, 0, 0], ["Au", "2d", "1/3", "2/3", 0.318], ["Ga", "2d", "1/3", "2/3", 0.7294], ["Sn", "1b", 0, 0, 0.5]], "relaxed_in": "r²SCAN", "starting_structure": "a calculated one from the Alexandria database"}, "ground_state": {"method": "r²SCAN", "program": "dft", "energy_above_hull_meV_per_atom": 120, "magnetic_order": "none"}, "notes_on_the_results": {"notes": ["The plasma frequency is 6.22 eV in the ab plane and 2.78 along c, with a root mean square of 5.33. On their own k-mesh, these sums have 0.37 states per eV and atom at the Fermi level.", "The resistivity times λ is 11.7 × 10⁻¹⁶ Ω m² in the ab plane and 42.3 along c, with a harmonic mean of 15.4."]}, "run_times": {"this_property": ["r²SCAN single point with band energies, 2 runs (6 atoms, 375 k-points): 18 s (bands at 69 k-points) and 30 s (bands at 192 k-points) on 4 vCPUs (Intel Xeon).", "r²SCAN single point with band energies, 8 runs (6 atoms, 375 k-points): from 10 s (bands at 320 k-points) to 30 s (bands at 1,537 k-points) on 16 vCPUs (Intel Xeon), summing to 2.4 min.", "BoltzTraP2, band interpolation and Boltzmann transport, 5 runs (6 atoms, 6 bands): from 10 s (69 irreducible k-points) to 72 s (3,074 irreducible k-points) on 4 vCPUs (AMD EPYC), summing to 2.1 min.", "Together these used 51 vCPU-minutes."]}}